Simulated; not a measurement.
{"material": "amorphous SiO₂/largely crystalline HfO₂ with an oxide layer of 75% Ti and 25% In", "family": "dipole layers between amorphous silica and largely crystalline hafnia", "design": {"dopant": "In", "codopant": "Ti", "share": 75}, "added_cations_1e14_per_cm2": {"In": 1.81, "Ti": 5.44}, "method": "Learned potentials made this structure. NEP89 quenched the two films, and PET-MAD relaxed them, and then, with every mass set to 25 u, melted the middle of the stack at 5000 K, held it at 3200 K for 4.5 ps, cooled it to 1400 K in 9 ps and then to 100 K, and relaxed it. r²SCAN at 500 eV (PAW, Γ point, dipole correction) then relaxed it for up to 12 steps, towards 0.12 eV/Å. Atoms tagged 0 stayed where the potentials put them, and those tagged 2 moved as one body. The undoped stacks' and crystalline oxides' values were calculated beforehand in the DFT code, with the same PAW files. A threshold shift is the vacuum step of a blank, which is the same stack with a layer of HfO₂, less this stack's.", "check_against_measurements": "This method missed its check: for six elements, differences between mean shifts were 0.32 V off, where 0.25 was allowed and predicting no change gives 0.44. That supports a large change's direction, and not its size. The other quantities are unchecked. No measured shift was compared for In. Measured with Ti alone, in other stacks: about +0.25 V for 1 nm of its oxide (Maeng et al., Applied Physics Letters 96, 082905, 2010).", "limits": "There is no silicon channel, gate metal or fixed charge, and the layer was put at the interface by hand. The potentials have no explicit long-range electrostatics. PET-MAD's energies favour large dipoles more than r²SCAN's do, so it probably exaggerates differences between layers. The slab's free faces can set its gap. The melt's height is fixed by an assumed volume for each oxide, which the added thickness mostly repeats.", "note": "This is one small glass. Its step scatters from glass to glass by 0.6 to 1.2 V, depending on the layer, so only the mean of many is a prediction. A state's shares are as the DFT code divides it among the atoms, and another division would give other shares.", "zero_of_the_shifts": "The blank only adds HfO₂ to HfO₂, which should shift nothing, yet its vacuum step lies 0.26 ± 0.05 V from that of the stack with no layer, for an unknown cause. So the zero of these shifts is unsure by about that much, and those from the blank were mostly more negative than the measured ones. This layer's mean shift is negative from the blank and positive from the stack with no layer, so the calculation doesn't show which way it moves a threshold.", "threshold_shift_of_all_cells_V": {"mean": -0.133, "standard_error": 0.06, "cells": 127, "mean_from_the_stack_with_no_layer": 0.128}, "r2SCAN": {"vacuum_step_hafnia_less_silica_eV": -1.338, "slab_gap_eV": 3.372, "highest_filled_state_shares": {"Si": 0.0, "O": 0.95, "Hf": 0.04, "Ti": 0.0, "In": 0.0}, "lowest_empty_state_shares": {"Si": 0.0, "O": 0.22, "Hf": 0.04, "Ti": 0.73, "In": 0.0}, "threshold_shift_V": -0.637, "largest_force_left_eV_per_angstrom": 0.046, "dopants": {"In": {"effective_coordination_number": 5.12, "oxygen_bond_angstrom": 2.161, "share_of_its_oxygens_on_Si": 0.5, "share_of_its_oxygens_on_Hf": 0.58}, "Ti": {"effective_coordination_number": 4.61, "oxygen_bond_angstrom": 1.894, "share_of_its_oxygens_on_Si": 0.28, "share_of_its_oxygens_on_Hf": 0.72}}, "Si_O_Si_bridges": 41, "oxygens_on_one_Si": 14, "O_O_bonds": 0}, "structure_from_the_learned_potentials": {"cell_angstrom": [10.5, 10.5, 29.0], "elements": "Si Si O O O Si O Si Si O O Si O O Si O O O O O O Si O O Si Si Si Si O O O Si O O O O Si O Si O O O O O Si O O O Si O O Si O Si O O Si O O O Si O Si O O O O O Si O Si O O O O Hf O Hf O Hf O O Hf O Hf Hf O O Hf O O O Hf O Hf O Hf O O O Hf O Hf O Hf Hf O Hf O O O O O O O O O O O O Hf O O O O Hf Hf O O Hf O O O Hf Hf Hf O Hf O O Hf O O O O Ti In O Ti O O O Ti O O O O O Ti In Ti O O Ti O O O", "tags": "01101100010001111011011010111101100111011111110010010011101000001100010021211111222212222112121221111122111221211121212122121212122221222111221111111111111111111111111", "positions_angstrom": [[5.265, 9.789, 6.234], [7.503, 5.788, 9.255], [1.746, 4.115, 12.854], [4.364, 3.748, 6.639], [8.529, 5.188, 10.37], [0.111, 3.917, 12.796], [2.082, 4.79, 7.29], [4.171, 7.804, 8.248], [0.012, 1.104, 6.961], [7.377, 3.084, 14.093], [4.382, 6.175, 7.967], [0.307, 8.926, 5.97], [2.952, 1.602, 7.444], [0.305, 9.907, 18.228], [8.64, 8.649, 11.117], [5.771, 9.345, 16.66], [4.445, 0.607, 14.929], [5.263, 8.869, 7.612], [9.837, 5.317, 13.09], [9.629, 9.896, 11.296], [6.665, 4.502, 8.76], [1.858, 8.47, 12.893], [1.783, 2.929, 9.175], [0.81, 10.486, 6.073], [10.29, 0.151, 12.536], [8.231, 9.89, 6.207], [10.053, 6.91, 13.178], [5.808, 7.98, 10.761], [0.968, 1.05, 11.881], [8.25, 2.718, 9.479], [0.596, 0.721, 8.46], [3.537, 1.632, 14.1], [10.362, 7.352, 14.741], [3.448, 6.298, 5.599], [4.139, 8.991, 5.308], [7.084, 9.038, 10.795], [2.424, 0.408, 11.51], [3.413, 1.012, 12.611], [2.056, 1.378, 8.778], [2.4, 9.3, 11.627], [9.302, 8.006, 9.796], [0.79, 4.707, 15.708], [6.482, 6.66, 10.127], [4.183, 3.116, 13.692], [9.371, 3.862, 9.958], [2.276, 2.028, 15.02], [1.498, 8.148, 5.179], [10.365, 4.466, 8.766], [7.317, 9.923, 16.522], [6.758, 9.815, 5.548], [2.825, 8.132, 7.389], [6.576, 3.045, 9.448], [8.307, 6.558, 8.059], [2.994, 7.885, 5.782], [4.45, 8.145, 9.828], [2.846, 0.676, 9.981], [3.186, 4.435, 13.45], [8.932, 0.849, 6.598], [8.818, 7.693, 12.442], [9.318, 9.075, 5.281], [3.603, 5.219, 6.859], [0.397, 2.699, 6.851], [4.455, 2.186, 7.246], [5.073, 0.924, 6.409], [6.076, 2.962, 10.966], [10.155, 3.421, 11.311], [5.297, 2.321, 8.645], [10.45, 8.149, 7.388], [1.056, 3.74, 7.96], [3.021, 7.993, 13.867], [9.045, 8.014, 8.218], [8.076, 9.159, 7.64], [2.071, 5.68, 23.761], [10.181, 5.07, 17.98], [9.067, 5.68, 23.758], [9.112, 8.648, 18.514], [5.117, 6.865, 15.82], [3.564, 5.769, 19.607], [7.326, 0.683, 15.558], [7.391, 0.862, 19.769], [9.06, 2.87, 23.817], [2.066, 0.429, 23.767], [0.318, 1.721, 23.395], [0.322, 0.468, 21.812], [9.025, 3.331, 18.375], [9.073, 9.559, 22.298], [9.072, 0.431, 23.769], [0.317, 3.194, 22.009], [3.819, 6.97, 23.394], [5.777, 9.769, 20.109], [5.276, 7.092, 19.626], [5.568, 8.12, 23.821], [7.317, 6.019, 19.711], [5.564, 0.429, 23.754], [2.005, 8.547, 18.336], [7.326, 0.462, 21.811], [2.07, 4.307, 22.29], [9.047, 4.548, 20.187], [1.984, 4.606, 20.177], [8.823, 3.178, 16.2], [5.664, 3.382, 18.444], [5.483, 1.851, 19.884], [9.064, 4.305, 22.292], [7.305, 5.716, 21.811], [0.307, 5.79, 19.747], [3.8, 0.66, 19.657], [2.25, 1.81, 19.727], [5.562, 4.309, 22.294], [2.071, 2.872, 23.818], [9.218, 7.096, 19.818], [2.069, 8.122, 23.82], [7.518, 10.123, 18.161], [2.066, 9.794, 20.076], [7.294, 7.604, 18.367], [7.323, 8.44, 22.009], [4.19, 1.274, 17.637], [5.564, 5.678, 23.772], [0.3, 2.33, 17.924], [3.807, 0.46, 21.806], [7.319, 4.69, 18.267], [5.57, 9.551, 22.29], [5.561, 2.87, 23.818], [1.876, 7.115, 19.773], [3.82, 8.436, 22.001], [6.398, 5.45, 13.983], [3.814, 1.72, 23.387], [0.605, 2.677, 15.914], [3.816, 3.184, 21.993], [5.56, 4.605, 20.127], [7.318, 6.969, 23.396], [0.322, 8.44, 21.999], [0.323, 5.717, 21.806], [7.311, 3.19, 21.999], [0.505, 0.911, 19.622], [0.322, 6.973, 23.389], [2.07, 9.558, 22.292], [3.823, 5.713, 21.81], [4.718, 6.845, 13.816], [3.291, 5.301, 14.838], [3.915, 4.426, 18.112], [7.314, 1.723, 23.39], [9.074, 8.12, 23.821], [2.31, 9.559, 16.429], [8.468, 5.79, 15.876], [0.258, 7.589, 17.409], [10.224, 6.004, 16.272], [6.069, 3.936, 12.65], [0.712, 9.599, 13.545], [4.047, 10.351, 16.551], [0.931, 7.255, 12.371], [8.63, 8.971, 16.351], [3.197, 6.762, 17.694], [8.578, 1.761, 14.75], [4.145, 5.323, 12.49], [3.932, 9.344, 18.393], [5.416, 7.856, 12.306], [9.014, 0.723, 13.293], [8.982, 9.82, 20.174], [5.716, 8.591, 18.69], [0.204, 9.373, 15.725], [4.111, 5.588, 16.513], [7.316, 2.196, 18.202], [10.237, 2.885, 13.967], [7.276, 4.488, 15.447], [10.132, 0.894, 15.65], [9.184, 1.884, 19.884], [5.681, 4.205, 16.376]]}, "structure_after_r2SCAN": {"cell_angstrom": [10.5, 10.5, 29.0], "elements": "Si Si O O O Si O Si Si O O Si O O Si O O O O O O Si O O Si Si Si Si O O O Si O O O O Si O Si O O O O O Si O O O Si O O Si O Si O O Si O O O Si O Si O O O O O Si O Si O O O O Hf O Hf O Hf O O Hf O Hf Hf O O Hf O O O Hf O Hf O Hf O O O Hf O Hf O Hf Hf O Hf O O O O O O O O O O O O Hf O O O O Hf Hf O O Hf O O O Hf Hf Hf O Hf O O Hf O O O O Ti In O Ti O O O Ti O O O O O Ti In Ti O O Ti O O O", "tags": "01101100010001111011011010111101100111011111110010010011101000001100010021211111222212222112121221111122111221211121212122121212122221222111221111111111111111111111111", "positions_angstrom": [[5.265, 9.789, 6.234], [7.467, 5.811, 9.247], [1.527, 4.218, 12.875], [4.364, 3.748, 6.639], [8.507, 5.227, 10.347], [-0.094, 4.001, 12.803], [2.082, 4.79, 7.29], [4.171, 7.804, 8.248], [0.012, 1.104, 6.961], [7.122, 3.188, 14.075], [4.382, 6.175, 7.967], [0.307, 8.926, 5.97], [2.952, 1.602, 7.444], [-0.024, 10.047, 18.228], [8.507, 8.715, 11.069], [5.447, 9.481, 16.672], [4.22, 0.758, 14.977], [5.263, 8.869, 7.612], [9.611, 5.394, 13.076], [9.439, 9.996, 11.264], [6.665, 4.502, 8.76], [1.639, 8.556, 12.887], [1.786, 2.931, 9.167], [0.81, 10.486, 6.073], [10.102, 0.246, 12.502], [8.231, 9.89, 6.207], [9.833, 6.984, 13.164], [5.727, 7.996, 10.748], [0.795, 1.116, 11.833], [8.219, 2.727, 9.481], [0.596, 0.721, 8.46], [3.29, 1.736, 14.116], [10.072, 7.45, 14.724], [3.448, 6.298, 5.599], [4.139, 8.991, 5.308], [6.958, 9.086, 10.719], [2.254, 0.456, 11.511], [3.196, 1.038, 12.664], [2.056, 1.378, 8.778], [2.179, 9.349, 11.6], [9.25, 8.049, 9.804], [0.518, 4.811, 15.732], [6.43, 6.679, 10.117], [3.94, 3.205, 13.67], [9.328, 3.89, 9.936], [2.014, 2.136, 15.018], [1.498, 8.148, 5.179], [10.365, 4.466, 8.766], [6.993, 10.048, 16.5], [6.758, 9.815, 5.548], [2.825, 8.132, 7.389], [6.553, 3.057, 9.458], [8.307, 6.558, 8.059], [2.994, 7.885, 5.782], [4.372, 8.151, 9.825], [2.805, 0.712, 10.022], [2.971, 4.539, 13.439], [8.932, 0.849, 6.598], [8.626, 7.773, 12.403], [9.318, 9.075, 5.281], [3.603, 5.219, 6.859], [0.397, 2.699, 6.851], [4.455, 2.186, 7.246], [5.073, 0.924, 6.409], [6.031, 3.015, 10.969], [10.056, 3.463, 11.317], [5.297, 2.321, 8.645], [10.45, 8.149, 7.388], [1.056, 3.74, 7.96], [2.821, 8.102, 13.849], [9.045, 8.014, 8.218], [8.076, 9.159, 7.64], [1.729, 5.838, 23.751], [9.854, 5.214, 17.971], [8.724, 5.838, 23.747], [8.783, 8.798, 18.497], [4.869, 6.99, 15.801], [3.234, 5.907, 19.586], [7.04, 0.78, 15.503], [7.058, 1.012, 19.754], [8.717, 3.029, 23.807], [1.723, 0.588, 23.757], [-0.025, 1.88, 23.385], [-0.021, 0.626, 21.801], [8.697, 3.465, 18.355], [8.731, 9.717, 22.287], [8.729, 0.589, 23.758], [-0.026, 3.352, 21.998], [3.476, 7.128, 23.383], [5.455, 9.919, 20.095], [4.926, 7.238, 19.628], [5.226, 8.278, 23.81], [6.997, 6.155, 19.697], [5.222, 0.588, 23.743], [1.679, 8.705, 18.323], [6.984, 0.621, 21.801], [1.727, 4.466, 22.28], [8.705, 4.702, 20.171], [1.655, 4.76, 20.162], [8.532, 3.261, 16.176], [5.336, 3.526, 18.435], [5.148, 2.005, 19.88], [8.722, 4.463, 22.281], [6.962, 5.874, 21.801], [-0.023, 5.933, 19.74], [3.455, 0.825, 19.659], [1.902, 1.959, 19.746], [5.219, 4.468, 22.284], [1.729, 3.03, 23.808], [8.901, 7.249, 19.787], [1.726, 8.28, 23.809], [7.222, 10.293, 18.125], [1.728, 9.947, 20.067], [6.953, 7.763, 18.39], [6.981, 8.598, 21.998], [3.854, 1.432, 17.644], [5.222, 5.836, 23.762], [-0.024, 2.466, 17.925], [3.464, 0.619, 21.796], [6.992, 4.846, 18.242], [5.227, 9.709, 22.28], [5.219, 3.028, 23.808], [1.542, 7.254, 19.725], [3.477, 8.594, 21.99], [6.151, 5.536, 13.972], [3.471, 1.879, 23.377], [0.328, 2.775, 15.914], [3.473, 3.342, 21.982], [5.236, 4.757, 20.113], [6.976, 7.127, 23.385], [-0.021, 8.598, 21.988], [-0.019, 5.875, 21.796], [6.969, 3.348, 21.988], [0.157, 1.055, 19.62], [-0.021, 7.132, 23.379], [1.728, 9.716, 22.282], [3.48, 5.871, 21.799], [4.508, 6.947, 13.793], [3.057, 5.421, 14.812], [3.602, 4.577, 18.095], [6.972, 1.882, 23.379], [8.731, 8.278, 23.81], [1.997, 9.71, 16.417], [8.187, 5.877, 15.862], [-0.049, 7.739, 17.359], [9.939, 6.115, 16.265], [5.834, 4.039, 12.612], [0.496, 9.69, 13.526], [3.722, 10.501, 16.562], [0.729, 7.32, 12.392], [8.296, 9.075, 16.337], [2.915, 6.915, 17.671], [8.31, 1.848, 14.708], [3.925, 5.418, 12.464], [3.594, 9.508, 18.404], [5.318, 7.891, 12.29], [8.828, 0.816, 13.268], [8.642, 9.973, 20.158], [5.366, 8.727, 18.693], [-0.12, 9.473, 15.699], [3.84, 5.737, 16.502], [6.983, 2.345, 18.192], [9.992, 2.984, 13.974], [6.994, 4.574, 15.44], [9.847, 0.997, 15.655], [8.842, 2.039, 19.876], [5.378, 4.318, 16.352]]}, "run_times": ["melt and quench of 2 cells with the learned potential PET-MAD, 64 runs (167 atoms): 2,274 to 6,223 s each on 4 vCPUs (AMD EPYC, Intel Xeon).", "r²SCAN relaxation, 128 runs (167 atoms): 106 to 886 s each on 16 vCPUs (AMD EPYC, Intel Xeon).", "HSE06 single point, 4 runs (167 atoms): 436 to 831 s each on 16 vCPUs (AMD EPYC, Intel Xeon)."]}